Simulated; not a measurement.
{"material": "amorphous SiO₂/largely crystalline HfO₂ with an oxide layer of 75% Al and 25% Zr", "family": "dipole layers between amorphous silica and largely crystalline hafnia", "design": {"dopant": "Al", "codopant": "Zr", "share": 25}, "added_cations_1e14_per_cm2": {"Al": 5.44, "Zr": 1.81}, "method": "Learned potentials made this structure. NEP89 quenched the two films, and PET-MAD relaxed them, and then, with every mass set to 25 u, melted the middle of the stack at 5000 K, held it at 3200 K for 4.5 ps, cooled it to 1400 K in 9 ps and then to 100 K, and relaxed it. r²SCAN at 500 eV (PAW, Γ point, dipole correction) then relaxed it for up to 12 steps, towards 0.12 eV/Å. Atoms tagged 0 stayed where the potentials put them, and those tagged 2 moved as one body. The undoped stacks' and crystalline oxides' values were calculated beforehand in the DFT code, with the same PAW files. A threshold shift is the vacuum step of a blank, which is the same stack with a layer of HfO₂, less this stack's.", "check_against_measurements": "This method missed its check: for six elements, differences between mean shifts were 0.32 V off, where 0.25 was allowed and predicting no change gives 0.44. That supports a large change's direction, and not its size. The other quantities are unchecked. Measured with Al alone, in other stacks: +40 mV for each 10¹⁴/cm² (Suarez-Segovia et al., IEEE Electron Device Letters), and +0.12 V for 0.56 nm of its oxide (Zheng et al., IEEE Transactions on Electron Devices, 2022). No measured shift was compared for Zr.", "limits": "There is no silicon channel, gate metal or fixed charge, and the layer was put at the interface by hand. The potentials have no explicit long-range electrostatics. PET-MAD's energies favour large dipoles more than r²SCAN's do, so it probably exaggerates differences between layers. The slab's free faces can set its gap. The melt's height is fixed by an assumed volume for each oxide, which the added thickness mostly repeats.", "note": "This is one small glass. Its step scatters from glass to glass by 0.6 to 1.2 V, depending on the layer, so only the mean of many is a prediction. A state's shares are as the DFT code divides it among the atoms, and another division would give other shares.", "zero_of_the_shifts": "The blank only adds HfO₂ to HfO₂, which should shift nothing, yet its vacuum step lies 0.26 ± 0.05 V from that of the stack with no layer, for an unknown cause. So the zero of these shifts is unsure by about that much, and those from the blank were mostly more negative than the measured ones.", "threshold_shift_of_all_cells_V": {"mean": 0.137, "standard_error": 0.077, "cells": 126, "mean_from_the_stack_with_no_layer": 0.397}, "r2SCAN": {"vacuum_step_hafnia_less_silica_eV": -1.92, "slab_gap_eV": 4.203, "highest_filled_state_shares": {"Si": 0.03, "O": 0.96, "Hf": 0.0, "Al": 0.01, "Zr": 0.0}, "lowest_empty_state_shares": {"Si": 0.0, "O": 0.39, "Hf": 0.61, "Al": 0.0, "Zr": 0.0}, "threshold_shift_V": -0.102, "largest_force_left_eV_per_angstrom": 0.064, "dopants": {"Al": {"effective_coordination_number": 4.03, "oxygen_bond_angstrom": 1.78, "share_of_its_oxygens_on_Si": 0.5, "share_of_its_oxygens_on_Hf": 0.5}, "Zr": {"effective_coordination_number": 5.48, "oxygen_bond_angstrom": 2.108, "share_of_its_oxygens_on_Si": 0.38, "share_of_its_oxygens_on_Hf": 0.77}}, "Si_O_Si_bridges": 40, "oxygens_on_one_Si": 16, "O_O_bonds": 0}, "structure_from_the_learned_potentials": {"cell_angstrom": [10.5, 10.5, 29.0], "elements": "Si O Si O Si O Si Si O O O Si O Si O O O Si O O O O Si O Si O O O O Si O O O O O O Si Si Si Si Si O O O O O Si O O O O O O O O O Si O O O Si Si O O O Si O Si O O Si Si O O Hf Hf O O Hf O Hf O O O O Hf Hf O Hf O Hf O O Hf O O O O O Hf O Hf O O O O Hf O O O O Hf O O Hf O O Hf Hf O O Hf O Hf Hf O Hf O O O Hf O O O Hf O O O O O O Hf Hf O O Al O O Al O O Zr Al O O Al O O O O Al Al O Zr O", "tags": "010100001111110111111101100110010010111010000111100000100001010011010010121221122121122112221112211121211111221211112211122212121221221222121222111111111111111111111", "positions_angstrom": [[3.743, 9.258, 7.394], [5.38, 4.856, 10.084], [0.996, 9.025, 6.553], [1.137, 2.906, 11.855], [5.669, 6.847, 7.561], [3.729, 0.395, 7.608], [1.188, 6.043, 6.234], [9.689, 3.949, 6.002], [9.516, 8.407, 10.715], [2.918, 7.712, 12.763], [8.047, 3.576, 15.382], [8.641, 0.396, 9.017], [1.576, 7.477, 10.481], [1.555, 4.188, 10.969], [6.398, 7.084, 8.986], [1.342, 8.25, 16.36], [4.871, 9.53, 12.475], [7.897, 3.961, 13.848], [0.305, 4.539, 9.996], [8.38, 9.364, 8.515], [6.424, 10.121, 14.544], [5.485, 7.158, 13.406], [3.985, 4.706, 6.355], [9.918, 1.655, 14.086], [5.001, 10.412, 13.869], [5.349, 4.508, 5.429], [6.988, 3.467, 7.263], [9.127, 0.484, 10.561], [4.698, 7.31, 10.934], [10.188, 5.199, 8.668], [9.614, 4.097, 7.63], [10.309, 9.963, 12.657], [8.946, 6.193, 8.952], [3.477, 3.138, 6.593], [1.843, 5.42, 11.979], [4.702, 2.614, 8.675], [5.286, 2.794, 12.818], [7.114, 6.821, 13.005], [4.453, 3.502, 9.998], [4.295, 1.884, 7.291], [10.012, 0.654, 15.318], [2.595, 9.152, 6.245], [4.532, 5.652, 7.605], [8.241, 4.316, 5.297], [0.747, 9.041, 8.164], [2.886, 3.887, 10.084], [1.588, 7.019, 12.083], [7.103, 6.474, 11.409], [9.248, 4.09, 13.013], [8.18, 1.117, 6.259], [0.695, 7.567, 5.886], [9.844, 1.242, 8.268], [0.072, 10.287, 6.065], [0.232, 5.026, 5.416], [1.193, 9.991, 10.41], [2.716, 5.594, 5.83], [6.854, 4.629, 6.111], [5.634, 1.477, 6.478], [7.288, 1.22, 8.669], [4.797, 1.467, 13.543], [9.772, 1.103, 6.617], [10.189, 9.845, 11.092], [5.046, 8.304, 7.058], [3.22, 8.6, 8.788], [3.567, 0.348, 17.866], [5.86, 6.352, 10.365], [6.85, 6.189, 6.621], [1.72, 8.758, 9.48], [0.929, 5.877, 7.845], [10.278, 2.436, 5.818], [4.427, 7.997, 12.372], [7.044, 1.832, 7.173], [8.164, 7.876, 13.442], [3.033, 3.038, 21.69], [5.344, 1.393, 18.358], [1.784, 6.53, 23.277], [5.888, 4.784, 23.701], [9.469, 6.457, 18.08], [2.634, 10.132, 19.595], [0.638, 4.781, 23.703], [1.785, 3.032, 23.277], [4.129, 1.278, 20.105], [8.282, 3.032, 21.691], [6.894, 1.254, 19.738], [6.318, 1.533, 16.57], [9.696, 8.28, 22.173], [7.034, 3.033, 23.277], [4.049, 6.181, 17.959], [2.793, 3.071, 19.575], [0.64, 8.281, 23.697], [4.447, 8.284, 22.172], [5.562, 10.034, 21.887], [4.235, 4.791, 20.051], [4.914, 5.469, 14.759], [3.727, 10.025, 14.779], [0.64, 1.283, 23.7], [8.282, 6.535, 21.69], [9.428, 1.19, 19.789], [9.451, 9.618, 15.055], [5.497, 7.9, 18.171], [3.081, 4.786, 23.649], [8.133, 6.644, 19.601], [0.31, 6.529, 21.887], [4.199, 3.131, 18.148], [4.149, 8.258, 19.93], [1.507, 6.303, 17.89], [7.937, 9.919, 19.55], [9.448, 8.286, 20.06], [0.312, 3.033, 21.886], [3.031, 10.032, 21.689], [3.746, 8.404, 17.108], [9.697, 4.78, 22.174], [5.616, 4.537, 16.356], [6.685, 3.442, 18.358], [0.233, 1.518, 18.038], [1.626, 8.207, 19.628], [8.332, 1.286, 23.648], [1.783, 10.031, 23.274], [0.172, 8.212, 18.142], [1.573, 4.801, 19.96], [1.592, 1.404, 19.747], [9.697, 1.283, 22.173], [5.889, 1.282, 23.702], [7.033, 6.533, 23.276], [8.168, 2.85, 19.609], [3.082, 8.283, 23.647], [2.841, 6.516, 19.622], [3.081, 1.284, 23.642], [6.879, 8.238, 19.792], [8.328, 4.784, 23.645], [4.447, 4.784, 22.174], [9.187, 4.778, 20.053], [8.332, 8.283, 23.649], [8.281, 10.034, 21.691], [0.187, 4.791, 18.5], [5.561, 3.033, 21.888], [3.032, 6.533, 21.69], [5.89, 8.285, 23.7], [9.429, 3.199, 18.09], [0.308, 10.032, 21.887], [8.875, 9.306, 17.863], [4.449, 1.283, 22.171], [7.035, 10.033, 23.278], [5.561, 6.535, 21.886], [6.252, 9.972, 18.114], [9.755, 8.594, 13.563], [9.111, 1.049, 16.621], [1.406, 3.192, 17.933], [6.837, 3.214, 16.537], [4.539, 4.078, 13.474], [1.02, 0.839, 15.968], [7.384, 9.887, 16.269], [5.188, 4.724, 18.294], [7.112, 5.442, 13.886], [6.88, 2.986, 13.035], [2.71, 6.982, 16.695], [6.449, 6.039, 18.681], [6.622, 8.054, 16.516], [1.053, 10.1, 18.18], [4.914, 2.629, 11.264], [10.318, 2.764, 12.898], [8.693, 7.858, 9.318], [3.228, 6.122, 15.298], [2.557, 9.93, 16.328], [0.387, 7.352, 13.071]]}, "structure_after_r2SCAN": {"cell_angstrom": [10.5, 10.5, 29.0], "elements": "Si O Si O Si O Si Si O O O Si O Si O O O Si O O O O Si O Si O O O O Si O O O O O O Si Si Si Si Si O O O O O Si O O O O O O O O O Si O O O Si Si O O O Si O Si O O Si Si O O Hf Hf O O Hf O Hf O O O O Hf Hf O Hf O Hf O O Hf O O O O O Hf O Hf O O O O Hf O O O O Hf O O Hf O O Hf Hf O O Hf O Hf Hf O Hf O O O Hf O O O Hf O O O O O O Hf Hf O O Al O O Al O O Zr Al O O Al O O O O Al Al O Zr O", "tags": "010100001111110111111101100110010010111010000111100000100001010011010010121221122121122112221112211121211111221211112211122212121221221222121222111111111111111111111", "positions_angstrom": [[3.743, 9.258, 7.394], [5.409, 4.79, 10.073], [0.996, 9.025, 6.553], [1.154, 2.794, 11.84], [5.669, 6.847, 7.561], [3.729, 0.395, 7.608], [1.188, 6.043, 6.234], [9.689, 3.949, 6.002], [9.488, 8.364, 10.695], [2.957, 7.54, 12.811], [8.045, 3.264, 15.394], [8.637, 0.387, 9.004], [1.619, 7.438, 10.49], [1.53, 4.106, 10.969], [6.398, 7.084, 8.986], [1.461, 7.904, 16.498], [4.947, 9.316, 12.611], [7.968, 3.741, 13.876], [0.305, 4.488, 9.976], [8.376, 9.359, 8.491], [6.5, 9.865, 14.682], [5.525, 6.91, 13.457], [3.985, 4.706, 6.355], [10.202, 1.516, 14.293], [5.097, 10.212, 13.983], [5.349, 4.508, 5.429], [6.988, 3.467, 7.263], [9.114, 0.451, 10.546], [4.748, 7.215, 10.977], [10.188, 5.199, 8.668], [9.614, 4.097, 7.63], [10.197, 9.933, 12.654], [8.946, 6.193, 8.952], [3.477, 3.138, 6.593], [1.78, 5.336, 11.992], [4.702, 2.614, 8.675], [5.367, 2.613, 12.83], [7.156, 6.629, 13.036], [4.458, 3.451, 10.03], [4.295, 1.884, 7.291], [10.129, 0.44, 15.466], [2.595, 9.152, 6.245], [4.532, 5.652, 7.605], [8.241, 4.316, 5.297], [0.747, 9.041, 8.164], [2.898, 3.85, 10.125], [1.605, 6.943, 12.08], [7.131, 6.324, 11.433], [9.364, 3.866, 13.123], [8.18, 1.117, 6.259], [0.695, 7.567, 5.886], [9.844, 1.242, 8.268], [0.072, 10.287, 6.065], [0.232, 5.026, 5.416], [1.171, 9.937, 10.441], [2.716, 5.594, 5.83], [6.854, 4.629, 6.111], [5.634, 1.477, 6.478], [7.288, 1.22, 8.669], [4.968, 1.255, 13.562], [9.772, 1.103, 6.617], [10.149, 9.799, 11.082], [5.046, 8.304, 7.058], [3.22, 8.6, 8.788], [3.702, -0.007, 18.016], [5.903, 6.277, 10.362], [6.85, 6.189, 6.621], [1.717, 8.727, 9.487], [0.929, 5.877, 7.845], [10.278, 2.436, 5.818], [4.477, 7.799, 12.455], [7.044, 1.832, 7.173], [8.173, 7.723, 13.467], [3.142, 2.658, 21.84], [5.48, 1.022, 18.504], [1.894, 6.15, 23.426], [5.997, 4.404, 23.85], [9.623, 6.094, 18.248], [2.78, 9.74, 19.743], [0.747, 4.401, 23.853], [1.894, 2.652, 23.426], [4.265, 0.898, 20.252], [8.392, 2.652, 21.84], [7.029, 0.898, 19.877], [6.435, 1.188, 16.708], [9.806, 7.9, 22.322], [7.144, 2.652, 23.427], [4.198, 5.843, 18.092], [2.932, 2.694, 19.72], [0.75, 7.901, 23.847], [4.556, 7.904, 22.322], [5.671, 9.654, 22.037], [4.377, 4.431, 20.186], [5.07, 5.212, 14.885], [3.823, 9.87, 14.921], [0.749, 0.903, 23.849], [8.391, 6.155, 21.84], [9.552, 0.816, 19.945], [9.522, 9.443, 15.101], [5.649, 7.548, 18.286], [3.19, 4.406, 23.798], [8.268, 6.274, 19.748], [0.42, 6.149, 22.037], [4.352, 2.771, 18.304], [4.276, 7.9, 20.073], [1.668, 5.924, 18.019], [8.078, 9.558, 19.681], [9.568, 7.925, 20.2], [0.422, 2.653, 22.036], [3.14, 9.652, 21.839], [3.863, 8.072, 17.248], [9.807, 4.4, 22.323], [5.714, 4.216, 16.484], [6.843, 3.097, 18.467], [0.386, 1.15, 18.212], [1.751, 7.813, 19.774], [8.441, 0.906, 23.798], [1.893, 9.651, 23.424], [0.306, 7.852, 18.276], [1.712, 4.435, 20.119], [1.73, 1.03, 19.906], [9.807, 0.903, 22.322], [5.998, 0.902, 23.852], [7.142, 6.153, 23.425], [8.301, 2.486, 19.746], [3.191, 7.902, 23.797], [2.987, 6.147, 19.761], [3.19, 0.904, 23.792], [7.017, 7.873, 19.907], [8.438, 4.404, 23.795], [4.556, 4.404, 22.323], [9.319, 4.409, 20.204], [8.442, 7.903, 23.798], [8.39, 9.654, 21.841], [0.343, 4.426, 18.659], [5.67, 2.653, 22.038], [3.141, 6.153, 21.84], [5.999, 7.905, 23.849], [9.595, 2.833, 18.263], [0.418, 9.652, 22.036], [9.029, 8.975, 17.98], [4.558, 0.902, 22.321], [7.144, 9.653, 23.427], [5.67, 6.155, 22.035], [6.397, 9.62, 18.251], [9.73, 8.516, 13.545], [9.196, 0.771, 16.761], [1.564, 2.818, 18.099], [6.924, 2.877, 16.63], [4.644, 3.856, 13.592], [1.114, 0.508, 16.188], [7.496, 9.609, 16.378], [5.328, 4.374, 18.416], [7.229, 5.254, 13.939], [6.971, 2.84, 12.96], [2.836, 6.647, 16.827], [6.595, 5.681, 18.803], [6.739, 7.741, 16.62], [1.211, 9.723, 18.348], [4.911, 2.55, 11.288], [10.459, 2.566, 13.007], [8.661, 7.851, 9.289], [3.381, 5.85, 15.405], [2.678, 9.594, 16.476], [0.412, 7.341, 13.05]]}, "run_times": ["melt and quench of 2 cells with the learned potential PET-MAD, 64 runs (165 atoms): 2,112 to 6,407 s each on 4 vCPUs (AMD EPYC, Intel Xeon).", "r²SCAN relaxation, 128 runs (165 atoms): 99 to 1,020 s each on 16 vCPUs (AMD EPYC, Intel Xeon).", "HSE06 single point, 3 runs (165 atoms): 383 to 416 s each on 16 vCPUs (AMD EPYC)."]}